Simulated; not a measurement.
{"formula": "CuCoSe6", "space_group": "P-1", "property": "relaxed structure and formation energy", "method": {"name": "r²SCAN", "program": "dft", "known_error": "On compounds other than oxides and halides in our tests, it missed measured formation enthalpies by 0.06 eV per atom and volumes by 1.6% on average. Its competing phases and elements may have used any of our builds. Put on one zero, their energies agreed within 0.13 meV per atom in nine of ten, but about one magnetic run in fifty ended in another state."}, "notes": ["A learned potential took the relaxation's first steps, and DFT finished it. No distortion of lower symmetry was looked for, except any that an order of spins or orbitals brings, so the crystal may be unstable against one.", "The hull is built from a list of measured and predicted phases of these elements, in the same method. Most of those were relaxed by a learned potential and then loosely by DFT, which in a few left the potential's cell as it was.", "In our tests the cohesive energies of 22 transition metals missed by 0.4 eV per atom on average, and a compound carries its elements' errors in proportion.", "A label such as Se1 counts that element's sites, in the structure's order.", "The formation energy is relative to fcc Cu, ferromagnetic fcc Co (lower in r²SCAN than its usual form) and trigonal Se.", "Our list of phases has no other structure of this formula, so none was compared.", "r²SCAN puts Cu's and Ag's filled d levels too high, so such a compound's gap is typically 0.6 to 1.1 eV too narrow, and can close."], "caution": "Some of these results are doubtful; see the notes after them.", "values": {"formation_energy_eV_per_atom": -0.104, "energy_above_hull_meV_per_atom": 80, "cohesive_energy_eV_per_atom": 3.08, "band_gap_eV": 0.0, "states_at_fermi_level_per_eV_per_atom": 0.12, "unenhanced_sommerfeld_coefficient_mJ_per_K2_per_mol_of_atoms": 0.28, "density_g_per_cm3": 5.61, "volume_Å3_per_atom": 22.07, "magnetic_order": "none", "dimensions_of_bonding": 3, "is_polar": false, "nearest_neighbours_Å": {"Se–Se": 2.33, "Co–Se": 2.36, "Cu–Se": 2.42}, "neighbours": {"Cu": "6 Se (2 at 2.42, 2 at 2.44 and 2 at 3.27 Å) [CuSe₄ square, angles 85 to 95°; 4 more Se at 3.72 to 3.74 Å]", "Co": "6 Se (2 at 2.36, 2 at 2.37 and 2 at 2.41 Å) [CoSe₆ octahedron, angles 82 to 98°]", "Se1": "1 Co at 2.37 Å, 1 Se at 2.38 Å and 1 Cu at 2.44 Å", "Se2": "1 Co at 2.36 Å, 1 Se at 2.40 Å and 1 Cu at 2.42 Å", "Se3": "1 Se at 2.33 Å, 1 Co at 2.41 Å (Se–Se–Co 111°) and 1 Cu at 3.27 Å"}, "lowest_mixture_of_other_formulas": [{"formula": "CuCo2Se4", "space_group": "Fd-3m", "share_of_atoms": 0.438, "formation_energy_eV_per_atom": -0.361, "structure_is_by_analogy": true}, {"formula": "Se", "share_of_atoms": 0.438}, {"formula": "CuSe", "space_group": "P-3m1", "share_of_atoms": 0.125, "formation_energy_eV_per_atom": -0.203, "structure_is_from": "our own calculations"}], "energy_above_that_mixture_meV_per_atom": 80}, "structure": {"cell": {"a": 5.817, "b": 5.817, "c": 6.061, "alpha": 113.97, "beta": 107.41, "gamma": 91.03}, "sites": [["Cu", "1a", 0, 0, 0], ["Co", "1e", 0.5, 0.5, 0], ["Se", "2i", 0.0883, 0.566, 0.8773], ["Se", "2i", 0.3426, 0.0731, 0.8762], ["Se", "2i", 0.4288, 0.3434, 0.5478]], "relaxed_in": "r²SCAN", "before_relaxation": {"source": "a calculated one from the Alexandria database", "space_group": "P-1", "cell": {"a": 5.861, "b": 5.868, "c": 6.069, "alpha": 113.96, "beta": 106.82, "gamma": 90.74}, "sites": [["Cu", "1a", 0, 0, 0], ["Co", "1e", 0.5, 0.5, 0], ["Se", "2i", 0.0903, 0.5655, 0.8751], ["Se", "2i", 0.3443, 0.076, 0.8757], ["Se", "2i", 0.4279, 0.3435, 0.5488]]}}, "notes_on_the_results": {"notes": ["The states at the Fermi level are averaged over about 0.1 eV. Its bands overlap so little that this average may be what gives it most of them, so they and the Sommerfeld coefficient are only rough.", "Through its 6 Se, Cu shares corners with 6 Co. Through its 6 Se, Co shares corners with 6 Cu.", "No lower state came from starting with parallel or opposed spins.", "It has no gap, as the valence and conduction bands overlap, by at least 0.16 eV."]}, "run_times": {"relaxation_and_ground_state": ["The learned potential PET-OMat, first guess at the structure, which DFT may not use (8 atoms): 9 s on 4 vCPUs (AMD EPYC).", "r²SCAN single point, 6 runs (8 atoms): from 16 s (180 k-points, light settings) to 20 s (60 k-points, spin-polarised) on 4 vCPUs (AMD EPYC), summing to 1.8 min.", "r²SCAN single point, 15 runs: from 9 s (8 atoms, 180 k-points, spin-polarised, light settings) to 47 s (16 atoms, 96 k-points, spin-polarised, light settings) on 16 vCPUs (AMD EPYC), summing to 5.3 min.", "r²SCAN relaxation, 2 runs (8 atoms): 10 s (100 k-points, 7 steps) and 11 s (240 k-points, 4 steps) on 16 vCPUs (AMD EPYC).", "r²SCAN single point with band energies, 3 runs (8 atoms, 294 k-points): from 11 s (bands at 60 k-points) to 22 s (bands at 634 k-points) on 16 vCPUs (AMD EPYC), summing to 45 s.", "Together these used 1.8 vCPU-hours."]}}